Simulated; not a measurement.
{"what": "The least recoil energy that knocks Hf off a surface, as in sputtering and in the ion step of plasma atomic layer etching", "surface": "bare amorphous HfO₂", "kick": "It's given to the Hf atom, along the outward normal.", "series": "Other records change the material, its ending, the modifier, its coverage, the kicked atoms or the angle.", "method": "Born–Oppenheimer molecular dynamics in plane-wave PAW DFT, with r²SCAN in VASP, a cutoff of 400 eV and no dipole correction. It has Γ alone, Gaussian smearing of 0.08 eV, whose free energy it follows, and the PAW files H, Hf_pv and O.", "search": "The kicked atoms are given one common velocity, and the rest start still, at 0 K. Velocity Verlet moves them on VASP's forces, with no thermostat and a time step that keeps each move under about 0.1 Å. As bonds stretch, the electrons are solved again from spin-polarised starts, and a lower state is taken. A trial near the threshold then goes back to about where that state became the lower. The energy that it still gains is added to the outward motion of the kicked atoms and their ligands. A trial ends once the leading atom has turned back, or has come clear, with whatever it carries, by 2.5 Å more than the covalent radii's sum and at least 4 Å, or by 0.8 Å less once it's over the whole slab and pulled by under 0.2 eV/Å. One that does neither in 1.6 ps or 700 steps, or that nears the slab's next image, counts as not leaving. One that is clear counts as leaving if it has energy to spare. That is its kinetic energy along the normal, less the binding that remains and the numerical drift of the total energy, of which a hot molecule, or one with atoms that weren't kicked, is charged only its rise's share. The binding comes from the slab and the fragment calculated apart, each neutral and as it stands. Kicks are tried until one that takes it off and one that doesn't lie within 6%. That assumes that a stronger kick never does less, which can fail where the atom runs into others or can take them with it. Where that seemed likely, a weaker kick was tried too.", "limits": "This is one site and one direction, and counts only the first flight. What leaves is taken to be neutral, and the electrons stay in their lowest state that was found. Their total spin is free to change, which a real flight may be too quick for, and would then cost more. There are no vibrations, which would spread the threshold, and no spin–orbit coupling, which would lower it for a heavy open-shell atom. It isn't the ion energy at which sputtering begins, since an ion passes on only part of its energy, and that has to be turned outwards.", "check_against_measurements": "Three thresholds in r²SCAN were checked against electron-beam damage. A threshold's largest part is the energy to free an atom, which was checked by 24 elements' cohesive energies, without zero-point or spin–orbit terms. In r²SCAN those are a mean of 0.36 eV (6%) off, and the differences between elements 0.51 eV (25%), of which 94% have the right sign. The three thresholds meet the marks that were set beforehand, and those differences miss theirs, of 20%. Neither check has a surface of this sort, so it's unchecked.", "slab": "Hf₂₈H₆O₅₉, over 119 Å². The slab was cut from a glass that the learned potential PET-MAD-S 1.6 quenched from the melt, and that r²SCAN+rVV10 relaxed to zero stress. Its lower part is held, and carries three split water molecules. That potential placed the water, and annealed the slab, and r²SCAN+rVV10 then chose among several forms. This is one patch of 1.2 nm² of one glass, whose sites differ from each other and from other patches'. Its lattice is r²SCAN+rVV10's, from our DFT code. Its free atoms were relaxed in r²SCAN in VASP, to a largest force of 0.04 eV/Å.", "threshold_in_r²SCAN": {"eV": 22.6, "between_eV": [22.08, 23.29], "found": "where the spare energy vanishes, by interpolation", "the_Hf_leaves_just_above_it_as": "HfO₂", "note": "After a kick of 22.08 eV, HfO₂ comes clear, but too slowly along the normal to get away. It then still has 1.2 eV of sideways motion, and wasn't followed further, so it might bounce off, and a kick under this threshold remove it in the end."}, "the_kicked_atoms": {"about": "In r²SCAN, before the kick. Bonds are judged by distance, up to 1.25 times the covalent radii's sum, but none is counted between a compound's cations, and only one for an H on a non-metal. Bader's charges scatter by about 0.1 e between like atoms.", "kicked_mass_Da": 178.5, "depth_of_the_Hf_under_the_highest_atom_Å": 2.33, "bonds_to_the_rest_Å": {"Hf–O": [2.05, 2.09, 2.11, 2.13, 2.17, 2.32, 2.37]}, "in_the_way": "Going straight, a kicked Hf would pass 1.79 Å from O 82. They're 2.11 Å apart at rest, and their covalent radii sum to 2.41. So it probably has to squeeze past, and the threshold may not be a measure of its bonds alone.", "Bader_charges_e": {"the_kicked_Hf": 2.62, "mean_of_the_atoms_that_hold_it": {"O": -1.32}}, "the_slab's_gap_on_these_k_points_eV": 4.3}, "frozen_removal_energy": {"about": "The energy to take the kicked atoms far away with every atom frozen, theirs and the slab's, as single points on the r²SCAN structure. The slab and the free atoms are each neutral, and each the lowest that a few starting spins led to. The other methods start from r²SCAN's electronic states, and only rVV10 has long-range dispersion. Nothing relaxes, so it's more than a desorption energy.", "eV": {"r²SCAN": 24.72, "r²SCAN+rVV10": 25.06, "PBEsol": 24.7, "RPBE": 22.22, "HSE06": 24.81}, "the_methods": "agree that it costs energy", "spread_eV": 2.84, "spread_%_of_r²SCAN's": 11.5, "moments_in_r²SCAN_μB": {"free Hf": 2, "the slab that is left": 4.0}}, "trials_in_r²SCAN": [{"kick_eV": 18.38, "outcome": "the Hf turned back", "after_fs": 258, "steps_calculated": 101, "highest_rise_Å": 4.19, "drift_of_the_total_energy_%_of_the_kick": 3.0}, {"kick_eV": 22.08, "outcome": "HfO₂ comes clear, but would fall back", "after_fs": 461, "steps_calculated": 177, "highest_rise_Å": 6.27, "binding_that_remains_eV": 0.31, "spare_eV": -0.59, "drift_of_the_total_energy_%_of_the_kick": 3.6}, {"kick_eV": 23.29, "outcome": "HfO₂ leaves", "after_fs": 293, "steps_calculated": 125, "highest_rise_Å": 6.35, "kinetic_energy_along_the_normal_eV": 1.29, "binding_that_remains_eV": 0.2, "spare_eV": 0.74, "drift_of_the_total_energy_%_of_the_kick": 2.6}, {"kick_eV": 29.5, "outcome": "HfO₂ leaves", "after_fs": 198, "steps_calculated": 110, "highest_rise_Å": 6.36, "kinetic_energy_along_the_normal_eV": 5.8, "binding_that_remains_eV": 0.3, "spare_eV": 5.16, "drift_of_the_total_energy_%_of_the_kick": 1.8}, {"kick_eV": 34.91, "outcome": "HfO₂ leaves", "after_fs": 182, "steps_calculated": 114, "highest_rise_Å": 6.69, "kinetic_energy_along_the_normal_eV": 8.14, "binding_that_remains_eV": 0.33, "spare_eV": 7.47, "drift_of_the_total_energy_%_of_the_kick": 1.5}], "the_slowest_flight_that_left": {"about": "In r²SCAN, after the kick of 23.29 eV. The rise, the kinetic energy and the pull are along the normal, for the centre of mass of the kicked atoms with any ligands that hung on them, less any that have broken away. Their moment is that within the PAW spheres, which hold only part of it.", "columns": ["fs", "rise_Å", "kinetic_energy_eV", "the_cell's_potential_energy_eV", "pull_back_eV_per_Å", "moment_μB"], "rows": [[10.27, 0.51, 21.57, 1.62, 5.54, 0.0], [21.79, 1.05, 18.7, 3.53, 4.7, 0.0], [34.14, 1.58, 16.39, 4.97, 4.03, 0.0], [45.06, 2.03, 14.65, 6.26, 3.72, 0.0], [59.0, 2.57, 12.73, 8.47, 3.85, 0.0], [71.57, 3.01, 10.26, 10.28, 7.66, 0.0], [88.47, 3.5, 5.72, 11.9, 9.48, 0.0], [114.3, 4.01, 2.28, 14.08, 3.97, 0.0], [150.6, 4.5, 1.47, 16.19, 0.48, 0.0], [193.56, 5.03, 1.46, 17.35, -2.32, 0.0], [229.51, 5.52, 1.75, 18.88, -1.13, 0.0], [265.51, 6.0, 1.47, 18.28, -0.35, 0.0]], "hardest_pull_eV_per_Å": 9.79, "at_a_rise_of_Å": 3.4, "as_HfO₂_comes_clear": {"angle_from_the_normal_deg": 35, "kinetic_energy_of_its_sideways_motion_eV": 0.62, "kinetic_energy_of_its_rotation_and_vibration_eV": 0.27, "kinetic_energy_of_the_slab_eV": 2.82, "largest_move_of_an_atom_of_the_slab_Å": 1.9}}, "least_energy_of_a_particle_that_could_give_the_kick": {"about": "By the kinematics of one elastic head-on collision, from the r²SCAN threshold. They hold only for one direct hit from behind the atom, as by an electron that has crossed a thin foil, and aren't thresholds for a plasma's ions.", "an_ion_eV": {"He": 264.0, "Ne": 62.0, "Ar": 37.8, "Kr": 26.0, "Xe": 23.2}, "an_electron_keV": 952.0}, "tests_of_the_method": {"The frozen removal energy in r²SCAN on a shifted 2×2 mesh": {"eV": 24.73, "difference_eV": 0.01, "difference_%": 0.0}}, "structure": {"about": "In Å, with atoms counted from 0.", "cell": [[11.045, 0.0, 0.0], [-0.301, 10.819, 0.0], [0.0, 0.0, 25.1]], "symbols": ["O", "O", "O", "Hf", "Hf", "O", "O", "O", "Hf", "O", "Hf", "Hf", "O", "O", "O", "O", "O", "Hf", "O", "Hf", "Hf", "O", "O", "Hf", "O", "O", "O", "O", "O", "Hf", "O", "O", "Hf", "O", "Hf", "Hf", "O", "Hf", "O", "O", "O", "O", "O", "O", "O", "O", "Hf", "Hf", "Hf", "O", "O", "Hf", "O", "O", "Hf", "O", "O", "O", "O", "Hf", "O", "Hf", "O", "Hf", "O", "O", "O", "O", "Hf", "O", "Hf", "O", "Hf", "Hf", "O", "O", "O", "O", "Hf", "O", "O", "O", "O", "Hf", "O", "H", "H", "O", "H", "H", "O", "H", "H"], "positions": [[4.261, 1.958, 4.916], [9.528, 8.735, 4.066], [10.165, 4.413, 4.75], [1.026, 4.792, 4.981], [-0.088, 9.996, 4.558], [4.146, 7.474, 2.655], [6.901, 8.256, 4.61], [1.971, 3.436, 3.627], [3.057, 7.979, 4.209], [5.046, 4.194, 6.951], [2.333, 1.742, 4.914], [5.618, 2.347, 6.356], [9.872, 0.572, 5.287], [7.57, 2.533, 5.751], [1.544, 9.102, 3.87], [0.983, 5.385, 6.872], [2.018, 6.307, 4.3], [8.725, 8.243, 5.782], [9.403, 6.454, 6.39], [8.717, 4.309, 6.109], [5.617, 9.168, 6.042], [10.53, 9.066, 6.431], [4.153, 6.135, 8.337], [3.988, 3.956, 8.719], [4.279, 2.08, 8.061], [5.564, 0.263, 6.567], [1.72, 0.124, 5.932], [3.958, 7.954, 6.117], [6.887, 7.56, 6.973], [8.797, 1.012, 6.78], [7.66, 9.826, 6.836], [9.74, 2.813, 7.216], [-0.152, 6.857, 7.828], [7.726, 4.499, 7.956], [0.732, 10.249, 7.7], [0.517, 3.438, 7.92], [1.548, 3.061, 6.13], [6.206, 5.764, 7.69], [1.466, 8.172, 7.661], [9.428, 8.085, 8.851], [9.953, 0.189, 8.285], [10.309, 5.052, 8.597], [6.846, 1.814, 8.203], [5.725, 4.431, 9.626], [5.192, 9.052, 8.168], [2.834, 10.185, 8.486], [5.104, 0.276, 8.621], [3.387, 7.977, 8.179], [7.377, 8.719, 8.748], [0.986, 1.496, 8.378], [3.762, 2.984, 10.555], [7.399, 3.091, 9.653], [-0.08, 3.122, 10.171], [0.493, 6.809, 9.892], [5.033, 4.179, 11.792], [6.765, 6.893, 9.406], [0.487, 9.919, 9.775], [4.431, 0.322, 10.496], [6.651, 10.425, 9.583], [10.745, 1.034, 10.022], [8.349, 4.686, 10.694], [10.314, 5.108, 10.573], [8.743, 1.648, 10.399], [2.342, 10.195, 10.899], [2.014, 4.15, 9.164], [6.264, 2.487, 11.195], [7.927, 8.66, 10.936], [3.036, 8.138, 10.255], [10.242, 8.567, 10.798], [6.238, 5.709, 12.332], [7.541, 6.518, 11.193], [4.489, 2.846, 13.132], [7.645, 10.766, 11.262], [4.928, 1.073, 12.316], [1.539, 1.284, 11.114], [9.677, 10.437, 11.431], [6.64, 0.141, 12.674], [0.854, 4.959, 11.808], [1.889, 3.319, 11.031], [9.548, 6.765, 11.59], [3.351, 5.323, 11.563], [3.11, 10.625, 12.652], [0.979, 8.434, 11.927], [1.96, 6.804, 11.282], [6.962, 5.309, 5.578], [6.879, 6.044, 4.958], [6.892, 8.544, 3.691], [1.034, 0.885, 3.479], [0.503, 1.544, 3.021], [2.618, 3.776, 3.006], [4.565, 9.685, 4.312], [4.377, 10.627, 4.22], [3.936, 6.808, 2.0]], "held_atoms": [0, 1, 2, 3, 4, 5, 6, 7, 8, 9, 10, 11, 12, 13, 14, 15, 16, 17, 18, 19, 20, 21, 24, 25, 26, 27, 28, 29, 30, 31, 32, 33, 34, 35, 36, 37, 38, 42, 44, 47, 84, 85, 86, 87, 88, 89, 90, 91, 92], "kicked_atoms": [68], "direction_of_the_kick": [0, 0, 1], "moves_of_over_0.2_Å_by_the_end_of_the_trial_at_23.29_eV": {"O 39": [-0.04, 0.0, -0.51], "O 43": [0.04, 0.23, -0.09], "O 45": [0.14, -0.15, 0.23], "Hf 46": [0.19, -0.01, 0.08], "O 50": [0.15, 0.2, 0.02], "Hf 51": [-0.09, 0.33, 0.1], "O 52": [-0.88, -0.16, -0.1], "O 53": [-0.55, -0.04, 0.39], "Hf 54": [-0.09, 0.13, 0.3], "O 55": [-0.12, 0.25, 0.24], "O 56": [0.25, 0.33, 0.15], "O 57": [0.2, 0.24, 0.01], "O 58": [0.31, -0.06, 0.42], "Hf 59": [0.11, 0.0, 0.2], "O 60": [-0.03, 0.32, 0.18], "O 62": [0.82, -1.35, 1.06], "O 64": [-0.12, 0.02, 0.25], "O 65": [0.19, 0.41, 0.27], "O 66": [0.27, -0.33, 1.04], "O 67": [-0.57, 0.12, 0.48], "Hf 68": [0.09, -0.93, 6.35], "O 69": [-0.13, 0.07, 0.28], "Hf 70": [-0.24, 0.18, 0.21], "O 71": [-0.26, 0.09, 0.08], "Hf 72": [-0.04, -0.44, 0.58], "Hf 73": [0.1, 0.25, 0.02], "O 74": [-0.1, 0.34, 0.21], "O 75": [2.4, -2.56, 5.82], "O 76": [-0.01, 0.27, 0.37], "O 77": [-0.23, -0.21, 0.12], "Hf 78": [0.15, 0.19, 0.29], "O 79": [0.8, -0.81, 6.05], "O 80": [-0.21, -0.13, 0.47], "O 81": [0.2, 0.17, 0.0], "O 82": [-0.46, -1.25, 1.32], "Hf 83": [-0.45, -0.07, 0.61]}}, "run_times": ["r²SCAN relaxation in VASP (93 atoms): 568 s on 16 vCPUs (AMD EPYC).", "single point in VASP (r²SCAN), 8 runs (90 to 93 atoms): 109 to 2,119 s each on 16 vCPUs (AMD EPYC, Intel Xeon).", "single points of a free atom or molecule in VASP, in several spin states (r²SCAN), 5 runs (1 to 3 atoms): 81 to 712 s each on 16 vCPUs (AMD EPYC, Intel Xeon).", "a leg of a r²SCAN trajectory in VASP, 19 runs (93 atoms): 330 to 5,490 s each on 16 vCPUs (AMD EPYC, Intel Xeon).", "single points in VASP (r²SCAN, r²SCAN+rVV10, PBEsol, RPBE), 2 runs (92 to 93 atoms): 222 to 1,244 s each on 16 vCPUs (AMD EPYC).", "single points of a free atom or molecule in VASP, in several spin states (r²SCAN, r²SCAN+rVV10, PBEsol, RPBE) (1 atoms): 642 s on 16 vCPUs (AMD EPYC).", "r²SCAN single point in VASP, with Bader's charges by critic2 (93 atoms): 232 s on 16 vCPUs (AMD EPYC).", "single points in VASP (r²SCAN, HSE06), 2 runs (92 to 93 atoms): 943 to 4,661 s each on 16 vCPUs (AMD EPYC, Intel Xeon).", "single points of a free atom or molecule in VASP, in several spin states (r²SCAN, HSE06) (1 atoms): 798 s on 16 vCPUs (Intel Xeon)."]}